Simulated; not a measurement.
{"formula": "Ti8ON7", "space_group": "Fm-3m", "property": "electric field gradients and quadrupole couplings", "method": {"name": "r²SCAN", "program": "dft", "known_error": "In our tests on 74 crystals, 83 quadrupole couplings of various elements lay typically 10% from the measured ones, and within 25% four times in five, though small ones can be far off."}, "notes": ["The gradients are for atoms at rest. Vzz is the tensor's principal value of largest size. A coupling is the size of eQVzz/h, for the isotope's tabulated quadrupole moment Q (Stone, IAEA, INDC(NDS)-0833, 2021). A site's number counts its element's sites in the structure's order."], "caution": "Some of these results are doubtful; see the notes after them.", "structure": {"cell": {"a": 8.483}, "sites": [["Ti", "8c", 0.25, 0.25, 0.25], ["Ti", "24e", 0.2612, 0, 0], ["O", "4a", 0, 0, 0], ["N", "4b", 0.5, 0.5, 0.5], ["N", "24d", 0, 0.25, 0.25]], "relaxed_in": "r²SCAN", "starting_structure": "an ordered model of a disordered alloy, made by putting other elements into a structure from the Materials Project or the Crystallography Open Database and relaxing it with the learned potential PET-OMat"}, "values": {"sites": {"Ti1": {"Vzz_1e21_V_per_m2": 0.0}, "Ti2": {"Vzz_1e21_V_per_m2": 1.82, "asymmetry": 0.0, "isotope": "49Ti", "quadrupole_coupling_size_MHz": 10.9, "highest_NQR_line_MHz": 2.33}, "O": {"Vzz_1e21_V_per_m2": 0.0}, "N1": {"Vzz_1e21_V_per_m2": 0.0}, "N2": {"Vzz_1e21_V_per_m2": 0.32, "asymmetry": 0.73, "Vzz_axis": "along ⟨110⟩", "isotope": "14N", "quadrupole_coupling_size_MHz": 0.159, "highest_NQR_line_MHz": 0.149}}}, "ground_state": {"method": "r²SCAN", "program": "dft", "energy_above_hull_meV_per_atom": 2, "magnetic_order": "none"}, "notes_on_the_results": {"notes": ["At N2, a coarser mesh of k-points changes the gradient by 10%.", "By Löwdin's projections, N2's p orbital along the axis of Vzz holds 1.44 electrons, and the two across it 1.44 each on average. These counts move charge from anions to cations, so they compare only between sites with like neighbours, and to about 0.03 electron. In our tests an imbalance of under 0.2 electron followed the gradient poorly.", "At Ti2, a coarser mesh of k-points may change the gradient by up to a quarter, or by 0.04 × 10²¹ V/m² where it is small."]}, "run_times": {"this_property": ["r²SCAN single point with electric field gradients, 2 runs (16 atoms): 12 s (9×9×9 k-mesh) and 17 s (11×11×11 k-mesh) on 4 vCPUs (Intel Xeon).", "r²SCAN single point (16 atoms, 11×11×11 k-mesh): 20 s on 4 vCPUs (AMD EPYC).", "Together these used 3.3 vCPU-minutes."]}}